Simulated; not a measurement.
{"formula": "Na2HTeSO5F3", "space_group": "P2_1/c", "property": "Bader charges", "method": {"name": "r²SCAN, with Bader's analysis of the density", "program": "our DFT code", "known_error": "In our tests on over 100 crystals, our DFT code's and VASP's mean charges of an element differed by 0.01 e in the median, and by about 0.3 e at most, in perchlorates, where our DFT code's match a calculation with all the electrons."}, "notes": ["Sites are numbered by element in the order of the structure's list, and are given only where an element's atoms differ by 0.05 e or more.", "A Bader charge is not an oxidation state: in a salt it's usually smaller, and in an alloy it also counts how the atoms share the space.", "Our own script averages the atoms' charges, and gives any maximum of the density on a bond between two like atoms of a non-metal or metalloid to those atoms.", "The values leave out spin–orbit coupling.", "The remaining notes are on the crystal's structure and ground state.", "The gap in r²SCAN is typically 20 to 30% too narrow, by our tests."], "values": {"mean_charges_e": {"Na": 0.91, "H": 0.65, "Te": 2.65, "S": 4.06, "O": -1.39, "F": -0.75}, "charges_of_unlike_sites_e": {"O1": -1.45, "O2": -1.44, "O3": -1.45, "O4": -1.37, "O5": -1.23}, "mean_basin_volumes_Å3": {"Na": 8.8, "H": 1.4, "Te": 15.6, "S": 3.5, "O": 16.1, "F": 14.9}}, "structure": {"cell": {"a": 8.102, "b": 7.584, "c": 10.657, "beta": 88.85}, "sites": [["Na", "4e", 0.0722, -0.018, 0.2468], ["Na", "4e", 0.268, 0.7036, 0.0275], ["H", "4e", 0.4398, 0.13, 0.0764], ["Te", "4e", 0.3994, 0.0583, 0.786], ["S", "4e", 0.1339, 0.2387, 0.4957], ["O", "4e", -0.0071, 0.1906, 0.9277], ["O", "4e", 0.1046, 0.2631, 0.1322], ["O", "4e", 0.1799, 0.0642, 0.4468], ["O", "4e", 0.2801, 0.1344, 0.9742], ["O", "4e", 0.4506, 0.644, 0.3853], ["F", "4e", 0.199, 0.5826, 0.258], ["F", "4e", 0.3554, 0.6, 0.6831], ["F", "4e", 0.477, 0.5644, 0.1351]], "relaxed_in": "r²SCAN", "starting_structure": "a calculated one from the Materials Project"}, "ground_state": {"method": "r²SCAN", "program": "our DFT code", "energy_above_hull_meV_per_atom": 4, "magnetic_order": "none"}, "run_times": {"this_property": ["Our DFT code, r²SCAN single point with Bader charges (52 atoms, 75 k-points): 37 s on 16 vCPUs (AMD EPYC)."]}}